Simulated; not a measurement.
{"formula": "PtN2S2", "space_group": "C2/m", "property": "refractive index and optical absorption", "method": {"name": "r²SCAN+rVV10 by independent particles, moved to HSE06's gap, without excitons, local fields, phonons or spin–orbit coupling", "program": "dft", "known_error": "In our tests on 54 crystals with direct gaps over 1.2 eV, it missed the refractive index measured below the gap by 3% on average, while Abbe numbers were about a quarter too high, and absorption near the edge was often only half the measured."}, "notes": ["Local fields would lower the index and the absorption most for light polarised perpendicular to its layers. In our tests on four layered semiconductors, that index less the one within the layers was 0.2 to 0.6 too high, so a large birefringence may be half the real one, and a small one many times too small or of the wrong sign. If p, d or f levels of Pt form a band edge, spin–orbit coupling mixes them, which can brighten a weak or forbidden transition, though not one that parity forbids.", "The onsets share the error of HSE06's gap. In our tests on nine compounds of Pd, Pt or Ir without moments, none an oxide, fluoride or chloride, HSE06 missed the measured gap by 0.3 eV on average, either way.", "Coordinates of k are in the reciprocal axes of the conventional cell.", "The remaining notes are on the crystal's structure and ground state.", "The gap in r²SCAN+rVV10 is typically 20 to 30% too narrow, by our tests."], "structure": {"cell": {"a": 6.117, "b": 3.528, "c": 9.237, "beta": 95.18}, "sites": [["Pt", "2a", 0, 0, 0], ["N", "4i", 0.0416, 0, 0.45], ["S", "4i", 0.3149, 0, 0.8651]], "relaxed_in": "r²SCAN+rVV10", "starting_structure": "a calculated one from the Alexandria database"}, "values": {"refractive_index_at_long_wavelengths": 2.64, "electronic_permittivity": 6.96, "refractive_index_at_589_nm": 3.03, "refractive_index_at_589_nm_by_polarisation": {"perpendicular to the ab plane": 2.46, "along b": 3.26, "along a": 3.29}, "birefringence_at_long_wavelengths": 0.554, "birefringence_at_589_nm": 0.831, "abbe_number": 3.8, "onset_of_direct_absorption_at_1_per_μm_eV": 2.79, "onset_above_band_gap_eV": 0.12, "onset_of_direct_absorption_at_10_per_μm_eV": 2.84, "direct_absorption_at_589_nm_per_μm": 0, "efficiency_of_an_ideal_solar_cell_0.5_μm_thick_by_direct_absorption_percent": 6.8}, "ground_state": {"method": "r²SCAN+rVV10", "program": "dft", "energy_above_hull_meV_per_atom": 20, "magnetic_order": "none"}, "notes_on_the_results": {"notes": ["Every transition is moved up by 0.68 eV, which makes the least direct gap 2.79 eV, as in HSE06. The band gap in HSE06 is 2.67 eV, and without phonons nothing is absorbed between the two.", "The transition across r²SCAN+rVV10's least direct gap, at a point near k = (0.44, 0, −0.53), is weak: its Kane energy 2|p|²/m is 0.19 eV, as a mean over polarisations. The first transition at that point whose mean Kane energy is 1 eV or more lies 0.20 eV higher. But absorption is strong just above that gap, so the transition across the least direct gap doesn't describe the edge.", "The polarisations' onsets lie close together: their spread, from where one reaches 1 per μm to where all do, is 0.01 eV.", "Up to 10 eV, the mean ε₂, smoothed, has 5 peaks, of which the lowest in energy and the most prominent are 14 at 3.1 eV, 10 at 4.0 eV, 3.4 at 6.6 eV and 6.3 at 8.2 eV.", "Sunlight (AM1.5G) offers 4.3 mA/cm² above the band gap of 2.67 eV, of which a film 500 nm thick on a mirror, with no reflection at its front, absorbs 3.1 by direct transitions. With only the radiative loss of a perfect absorber with that gap, a film's efficiency would be 6.8%."]}, "run_times": {"this_property": ["HSE06 single point with band energies (5 atoms, 98 k-points, bands at 10 k-points): 10 s on 16 vCPUs (AMD EPYC).", "r²SCAN+rVV10 single point with independent-particle optics, 2 runs (5 atoms, 192 k-points): 12 s (1 k-point for the optics, 14 empty bands) and 4.1 min (25 empty bands) on 4 vCPUs (AMD EPYC).", "Together these used 20 vCPU-minutes."]}}